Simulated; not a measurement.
{"formula": "ThRuAsN", "space_group": "P4/nmm", "property": "electric field gradients and quadrupole couplings", "method": {"name": "r²SCAN", "program": "dft", "known_error": "In our tests on 74 crystals, 83 quadrupole couplings of various elements lay typically 10% from the measured ones, and within 25% four times in five, though small ones can be far off."}, "notes": ["The gradients are for atoms at rest. Vzz is the tensor's principal value of largest size. A coupling is the size of eQVzz/h, for the isotope's tabulated quadrupole moment Q (Stone, IAEA, INDC(NDS)-0833, 2021).", "Spin–orbit coupling is left out, which can move the gradients at and beside Th. In our tests it moved some heavy elements' by next to nothing, and Bi's in Bi₂Se₃ by over half.", "We haven't compared a gradient at Th with measurement, so the known error doesn't cover it."], "caution": "Some of these results are doubtful; see the notes after them.", "structure": {"origin_choice": 2, "cell": {"a": 4.117, "c": 8.487}, "sites": [["Th", "2c", 0.25, 0.25, 0.3663], ["Ru", "2a", 0.75, 0.25, 0], ["As", "2c", 0.25, 0.25, 0.8494], ["N", "2b", 0.75, 0.25, 0.5]], "relaxed_in": "r²SCAN", "starting_structure": "a calculated one from the Alexandria database"}, "values": {"sites": {"Th": {"Vzz_1e21_V_per_m2": 16.5, "asymmetry": 0.0, "isotope": "229Th", "quadrupole_coupling_size_MHz": 1237, "highest_NQR_line_MHz": 371}, "Ru": {"Vzz_1e21_V_per_m2": 4.38, "asymmetry": 0.0, "isotope": "101Ru", "quadrupole_coupling_size_MHz": 48.7, "highest_NQR_line_MHz": 14.6}, "As": {"Vzz_1e21_V_per_m2": -4.92, "asymmetry": 0.0, "Vzz_axis": "along c", "isotope": "75As", "quadrupole_coupling_size_MHz": 37.0, "highest_NQR_line_MHz": 18.5}, "N": {"Vzz_1e21_V_per_m2": 0.59, "asymmetry": 0.0, "isotope": "14N", "quadrupole_coupling_size_MHz": 0.293, "highest_NQR_line_MHz": 0.22}}}, "ground_state": {"method": "r²SCAN", "program": "dft", "energy_above_hull_meV_per_atom": 0, "magnetic_order": "none"}, "notes_on_the_results": {"notes": ["By Löwdin's projections, As's p orbital along the axis of Vzz holds 1.22 electrons, and the two across it 1.15 each on average. These counts move charge from anions to cations, so they compare only between sites with like neighbours, and to about 0.03 electron. In our tests an imbalance of under 0.2 electron followed the gradient poorly.", "At Th, Ru and N, a coarser mesh of k-points may change the gradient by up to a quarter, or by 0.04 × 10²¹ V/m² where it is small."]}, "run_times": {"this_property": ["r²SCAN single point with electric field gradients (8 atoms, 2,700 k-points): 15 s on 16 vCPUs (Intel Xeon).", "r²SCAN single point with electric field gradients (8 atoms, 1,210 k-points): 32 s on 4 vCPUs (Intel Xeon).", "r²SCAN single point (8 atoms, 576 k-points): 29 s on 4 vCPUs (Intel Xeon).", "Together these used 8.1 vCPU-minutes."]}}